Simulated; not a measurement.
{"formula": "NbSbO4", "space_group": "Pna2_1", "property": "point defect", "of": {"defect": "Cl on O's site", "site": ["O", "4a", 0.0768, 0.7025, 0.4361]}, "method": {"name": "HSE06 supercell at one k-point, with the atoms held where r²SCAN left them after a search in PBEsol, and corrected for its size", "program": "VASP 6.6.1, with our DFT code for the band gap and the permittivities, and pydefect 0.10.1 for the correction"}, "notes": ["Only the nearest neighbours are listed, so longer bonds may be left out.", "In such a compound of Nb, HSE06's gap may be too wide as well as too narrow, and the levels' depths err with it.", "The remaining notes are on the crystal's structure and ground state.", "The gap in r²SCAN is typically 20 to 30% too narrow, by our tests."], "caution": "Some of these results are doubtful; see the notes after them.", "values": {"host_band_gap_eV": 3.73, "stable_charges": [1, 0], "further_charges_may_be_stable": true, "transition_levels": [{"charges": "+1/0", "above_valence_band_eV": 3.13, "below_conduction_band_eV": 0.59}]}, "structure": {"cell": {"a": 5.567, "b": 4.93, "c": 11.915}, "sites": [["Nb", "4a", 0.1066, 0.014, 0], ["Sb", "4a", 0.0405, 0.4521, 0.253], ["O", "4a", 0.0768, 0.7025, 0.4361], ["O", "4a", 0.138, 0.2188, 0.5373], ["O", "4a", 0.1474, 0.8343, 0.8359], ["O", "4a", 0.1729, 0.1667, 0.1462]], "relaxed_in": "r²SCAN", "starting_structure": "a measured one from the Crystallography Open Database"}, "ground_state": {"method": "r²SCAN", "program": "our DFT code", "energy_above_hull_meV_per_atom": 0, "magnetic_order": "none"}, "notes_on_the_results": {"notes": ["Charges from +1 to −1 were calculated, in a supercell of 96 atoms whose images lie 11.1 Å apart. There, at one mean-value k-point, away from Γ, VASP relaxed 14 defect structures with PBEsol, and then, with r²SCAN, the best at each charge that the defect held. A relaxation stops, often at its first step in the second functional, once it is predicted to gain under 4 meV more in the first or 8 meV in the second, and that gain is counted. One that runs out of steps may have up to 50 meV left. The size correction (after Kumagai and Oba) uses a static permittivity of 28 to 127 by axis. Of three sites it is on the one that is lowest at a charge of +1, by 0.31 and 0.51 eV in PBEsol. Its other charges were started only there, and on another site its levels may differ. Of the four sites that O has, only three were calculated.", "VASP then ran HSE06 on three of the defect's structures and on the perfect cell, with the atoms held. Those are the states that were stable in r²SCAN or might become so, and the hybrid hasn't tested any other charge. The valence-band top is the perfect cell's highest level, moved by r²SCAN's step from its k-point to the true top, and the gap of 3.7 eV is HSE06's by our DFT code. These values leave out spin–orbit coupling, which narrows the ground state's gap by 0.02 eV.", "As the Fermi level rises through the gap, the defect's charge goes from +1 to 0. (+1/0) lies 3.13 eV above the valence-band top and 0.59 eV below the conduction-band bottom. No negative state was found to be stable in the gap (but no starting structure put a second electron into the first one's distortion).", "Counting from the valence-band top, the study from r²SCAN's energies, in the same gap, has (+1/0) at 3.19 eV. That study's energy at a charge of 0 isn't plain r²SCAN's, whose self-interaction tends to spread a carrier. The trapped electron's energy is taken from its orbital, as calculated in the same structure without that carrier. Not all of that study's levels are settled.", "At a charge of +1, it has 2 Nb at 2.45 to 2.55 Å, 1 Sb at 2.69 Å and 5 O at 2.81 to 2.96 Å, where O had 2 Nb at 1.89 to 2.13 Å, 1 Sb at 2.51 Å and 5 O at 2.66 to 2.86 Å, and lies 0.4 Å off the site. At a charge of 0, with one unpaired electron and 70% of the atoms' spin on five Nb, it has 2 Nb at 2.47 to 2.54 Å, 1 Sb at 2.70 Å and 5 O at 2.81 to 2.95 Å, where O had 2 Nb at 1.89 to 2.13 Å, 1 Sb at 2.51 Å and 5 O at 2.66 to 2.86 Å, and lies 0.4 Å off the site.", "At a charge of 0 a carrier has a wide orbital, which in so small a cell gains up to 0.10 eV too much by exchange with itself, so it may be bound that much less. With self-interaction taken out, the study in r²SCAN traps an electron 0.54 eV from the conduction-band bottom, at a charge of 0. Methods can differ by half an eV or more on such a carrier, even on one structure.", "At a charge of −1 the extra electrons spread widely from each of the search's usual starting structures that settled in PBEsol, whose conduction band lies too low. So four distorted starting structures were relaxed again at a k-point where that band lies 0.08 eV higher. None gave a settled structure with those electrons localised in the gap. A DX centre isn't ruled out."], "on_the_method": {"known_error": "Twenty donors' levels were 0.13 eV from measured ones on average, but the eight deeper than 0.1 eV were 0.3 off and the worst 1.2."}}, "run_times": {"this_property": ["Our DFT code, r²SCAN single point (24 atoms, 24 k-points): 15 s on 4 vCPUs (AMD EPYC).", "Our DFT code, HSE06 single point (24 atoms, 24 k-points): 84 s on 16 vCPUs (AMD EPYC).", "Our DFT code, HSE06 single point with band energies (24 atoms, 24 k-points, bands at 1 k-point): 95 s on 16 vCPUs (AMD EPYC).", "Our DFT code, r²SCAN single point with band energies (24 atoms, 64 k-points, bands at 4 k-points): 27 s on 4 vCPUs (AMD EPYC).", "Our DFT code, r²SCAN DFPT Γ-point phonons, permittivity and Born charges with their ground state (24 atoms, 24 k-points, further k-points of its own for the field's response): 3.2 min on 16 vCPUs (Intel Xeon).", "Our DFT code, r²SCAN DFPT Γ-point phonons with their ground state (24 atoms, 120 k-points): 7.3 min on 16 vCPUs (Intel Xeon).", "pydefect, finite-size charge corrections, 21 runs: 2 to 4 s each on 4 vCPUs (AMD EPYC), summing to 53 s.", "Its runs, timed or not, include those on the perfect crystal, and the semilocal search for the defect's structures."]}}